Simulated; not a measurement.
{"formula": "Mg4PdAg", "space_group": "P4/mmm", "property": "optical response and colour of a metal", "method": {"name": "r²SCAN", "program": "dft", "known_error": "In our tests on 21 metals, its reflectance near 633 nm missed the measured one by 4 percentage points in the median, but by 19 to 28 in copper, TiN and AuAl₂, and in an earlier test by 38 in VN."}, "notes": ["The spectrum is that of independent particles, without local fields or spin–orbit coupling. The free electrons' damping isn't calculated, but taken as 0.1 eV. The transitions between bands are smeared by 0.1 eV, and their lifetimes, which would smooth peaks and dips, are left out.", "A reflectance is a flat surface's at normal incidence, and the colour is that of its mirror reflection in daylight. They and ε are means over polarisations. The film is free-standing and has that mean ε, and the sunlight is AM1.5G. The sphere is far smaller than the wavelength, and a value for a range is a mean over photon energy. The dip is the lowest clear local minimum from 390 to 750 nm, and its place is only rough.", "The lowest plasmon is taken as the first energy at which ε₁ rises through zero with an ε₂ under 2, or under 5 if that zero is sharp. The strongest peak of energy loss can lie far higher. Over 8 eV ε₁ often grazes zero, so the plasmon can be many eV wide, and another zero could have counted. Its energy hasn't been tested against measurement."], "values": {"unscreened_plasma_energy_of_free_electrons_eV": 6.87, "least_unscreened_plasma_energy_over_polarisations_eV": 5.67, "polarisation_of_plasmon_and_onset": "across c", "lowest_plasmon_eV": 10.25, "interband_onset_eV": null, "reflectance_percent": {"450 nm": 72, "550 nm": 69, "633 nm": 64, "650 nm": 63}, "permittivity_at_633_nm": {"ε1": -9.6, "ε2": 20}, "dip_in_reflectance": {"wavelength_nm": 690, "reflectance_percent": 62}, "interband_ε2": {"0.5 eV": 50, "0.75 eV": 52, "1 eV": 25, "1.25 eV": 13, "1.5 eV": 10, "2 eV": 19, "3 eV": 7.3, "5 eV": 2.4}, "plasmonic_quality_−ε1/ε2_at_633_nm": 0.48, "colour_CIELAB": {"L*": 86, "a*": -1, "b*": -2, "C*": 2}, "sunlight_absorbed_by_an_opaque_piece_percent": 24, "daylight_through_a_10_nm_film_percent": 23, "width_of_hyperbolic_range_eV": 0.0, "absorption_of_a_small_sphere_in_water_um2_per_um3": {"400 to 700 nm": 15, "700 to 1350 nm": 4.3}, "mean_interband_ε2_from_800_to_2500_nm": 29}, "structure": {"cell": {"a": 3.327, "c": 9.983}, "sites": [["Mg", "2g", 0, 0, 0.341], ["Mg", "2h", 0.5, 0.5, 0.1429], ["Pd", "1a", 0, 0, 0], ["Ag", "1d", 0.5, 0.5, 0.5]], "relaxed_in": "r²SCAN", "starting_structure": "a calculated one from the Alexandria database"}, "ground_state": {"method": "r²SCAN", "program": "dft", "energy_above_hull_meV_per_atom": 22, "magnetic_order": "none"}, "notes_on_the_results": {"notes": ["The free electrons' plasma energy is 6.87 eV (7.4 across c and 5.7 along c). The plasmon is given for light polarised across c, where the crystal conducts best. With the transitions between bands, the lowest plasmon lies at 10.25 eV, where that polarisation's ε₁ rises through zero and ε₂, with the free electrons' part, is 1.1.", "Up to 8 eV, the mean ε₂ of the transitions between bands has a local peak of 19 at 2.0 eV. For light polarised across c, the ε₂ of the transitions between bands is already over 1 at 0.3 eV, the lowest energy that is looked at, so no onset is given. A clear window, in which it stays under 1 just above the plasmon, is looked for only where the plasmon lies under 5 eV.", "The absorption of a small sphere of it in water has no strong, clear peak between 0.5 and 5 eV, but rises to 218 μm² per μm³ by 5 eV. The sphere's plasmon needs ε₁ near −3.5 and a small ε₂.", "The remaining notes are on the crystal's structure and ground state.", "The crystal lies 22 meV per atom above another structure of this formula, one built by analogy with a form of Tm₄PdAg, in space group F-43m."]}, "run_times": {"this_property": ["r²SCAN single point with independent-particle optics (6 atoms, 486 k-points, 78 bands, k·p interpolation between the k-points): 28 s on 4 vCPUs (AMD EPYC)."]}}